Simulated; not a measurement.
{"formula": "MgAg6Zn", "space_group": "P-6m2", "property": "Bader charges", "method": {"name": "r²SCAN, with Bader's analysis of the density", "program": "our DFT code", "known_error": "In our tests on over 100 crystals, our DFT code's and VASP's mean charges of an element differed by 0.01 e in the median, and by about 0.3 e at most, in perchlorates, where our DFT code's match a calculation with all the electrons."}, "notes": ["A Bader charge is not an oxidation state: in a salt it's usually smaller, and in an alloy it also counts how the atoms share the space.", "Our own script averages the atoms' charges, and gives any maximum of the density on a bond between two like atoms of a non-metal or metalloid to those atoms.", "Electrons between the atoms, as in an electride, count as an atom's unless the density has a maximum there."], "values": {"mean_charges_e": {"Mg": 1.57, "Ag": -0.32, "Zn": 0.34}, "mean_basin_volumes_Å3": {"Mg": 6.0, "Ag": 19.2, "Zn": 14.0}}, "structure": {"cell": {"a": 5.776, "c": 4.689}, "sites": [["Mg", "1a", 0, 0, 0], ["Ag", "3j", 0.4978, 0.5022, 0], ["Ag", "3k", 0.8334, 0.1666, 0.5], ["Zn", "1d", "1/3", "2/3", 0.5]], "relaxed_in": "r²SCAN", "starting_structure": "a calculated one from the Open Quantum Materials Database"}, "ground_state": {"method": "r²SCAN", "program": "our DFT code", "energy_above_hull_meV_per_atom": 17, "magnetic_order": "none"}, "run_times": {"this_property": ["Our DFT code, r²SCAN single point with Bader charges (8 atoms, 891 k-points): 54 s on 4 vCPUs (Intel Xeon)."]}}